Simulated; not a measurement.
{"formula": "La2CuSe", "space_group": "Cmcm", "property": "plasma frequency and Fermi velocity", "method": {"name": "r²SCAN+rVV10", "program": "The DFT code and BoltzTraP2 26.3.1", "known_error": "In our tests on 28 metals, its plasma frequencies missed the measured ones by 13% in the median and were mostly too high, most of all in the magnets Fe and FeSn, at 1.7 and 2.6 times the measured."}, "notes": ["BoltzTraP2 interpolated the bands from 440 irreducible k-points. The sums over the Fermi surface are at 300 K, without spin–orbit coupling. The plasma frequency is Drude's, unscreened. All electrons are taken to have one mean free path λ, which isn't calculated. Correlations that make electrons heavier are left out."], "structure": {"cell": {"a": 4.102, "b": 23.912, "c": 4.403}, "sites": [["La", "4c", 0, 0.0636, 0.25], ["La", "4c", 0, 0.3167, 0.25], ["Cu", "4c", 0, 0.4668, 0.25], ["Se", "4c", 0, 0.1906, 0.25]], "relaxed_in": "r²SCAN+rVV10", "starting_structure": "a calculated one from the Alexandria database"}, "values": {"plasma_frequency_eV": 2.83, "rms_fermi_velocity_1e5_m_per_s": 3.12, "resistivity_times_mean_free_path_1e-16_ohm_m2": 20.5, "lowest_plasma_frequency_eV": 1.93, "highest_plasma_frequency_eV": 3.32, "resistivity_times_mean_free_path_along_best_axis_1e-16_ohm_m2": 15.1, "resistivity_times_mean_free_path_along_worst_axis_1e-16_ohm_m2": 41.0}, "ground_state": {"method": "r²SCAN+rVV10", "program": "dft", "energy_above_hull_meV_per_atom": 64, "magnetic_order": "none"}, "notes_on_the_results": {"notes": ["The plasma frequency is 3.32 eV along c, 3.03 along a and 1.93 along b, with a root mean square of 2.83. On their own k-mesh, these sums have 0.85 states per eV and atom at the Fermi level.", "The resistivity times λ is 15.1 × 10⁻¹⁶ Ω m² along c, 17.9 along a and 41.0 along b, with a harmonic mean of 20.5."]}, "run_times": {"this_property": ["r²SCAN+rVV10 single point with band energies, 5 runs (8 atoms, 200 k-points): from 14 s (bands at 85 k-points) to 28 s (bands at 320 k-points) on 16 vCPUs, summing to 1.7 min.", "BoltzTraP2, band interpolation and Boltzmann transport, 3 runs (8 atoms): from 4 s (5 bands, 85 irreducible k-points) to 4 s (6 bands, 440 irreducible k-points) on 4 vCPUs (AMD EPYC), summing to 12 s.", "Together these used 28 vCPU-minutes."]}}